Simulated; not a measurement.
{"formula": "Na2HPO4", "space_group": "P2_1/c", "property": "spin–orbit splittings at the band edges", "method": {"name": "r²SCAN with spin–orbit coupling", "program": "dft", "known_error": "In our tests on 11 semiconductors with no atom heavier than tellurium, r²SCAN's split-off energies were typically 5% under the measured ones (in Carrier and Wei, arXiv:cond-mat/0403409), while its gaps are usually too narrow, and its spin splittings have had only one test against measurement (Sakano et al., arXiv:1205.3005)."}, "notes": ["The bands, and so the gap, were made self-consistent with spin–orbit coupling, with no atom moved.", "The crystal has an inversion, which with time reversal keeps every level twofold, so no band's spins are split.", "Coordinates of k are in the reciprocal axes of the conventional cell.", "The remaining notes are on the crystal's structure and ground state.", "The gap in r²SCAN is typically 20 to 30% too narrow, by our tests."], "structure": {"cell": {"a": 5.413, "b": 6.82, "c": 10.891, "beta": 116.14}, "sites": [["Na", "2a", 0, 0, 0], ["Na", "2c", 0, 0, 0.5], ["Na", "4e", 0.3921, 0.2331, 0.3908], ["H", "4e", 0.0439, 0.5054, 0.2642], ["P", "4e", 0.3376, 0.7485, 0.8091], ["O", "4e", 0.2115, 0.577, 0.8547], ["O", "4e", 0.2173, 0.5538, 0.3461], ["O", "4e", 0.2369, 0.7496, 0.655], ["O", "4e", 0.3536, 0.2432, 0.1055]], "relaxed_in": "r²SCAN", "starting_structure": "a calculated one from the Materials Project"}, "values": {"r²SCAN_gap_without_the_coupling_eV": 5.64, "r²SCAN_gap_with_the_coupling_eV": 5.64, "valence_top_at": "zone-boundary point k = (0.5, 0, 0)", "conduction_bottom_at": "Γ", "valence_spin_splitting_meV": 0, "valence_spin_splitting_coefficient_α_eV_Å": 0, "conduction_spin_splitting_meV": 0, "conduction_spin_splitting_coefficient_α_eV_Å": 0}, "ground_state": {"method": "r²SCAN", "program": "dft", "energy_above_hull_meV_per_atom": 0, "magnetic_order": "none"}, "notes_on_the_results": {"notes": ["Without the coupling, neither edge is a threefold level that lies clear of the other bands, so no split-off energy is given."]}, "run_times": {"this_property": ["r²SCAN+SOC single point with band energies (32 atoms, 30 k-points, with a search for the band edges): 19 min on 16 vCPUs (Intel Xeon)."]}}